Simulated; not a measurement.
{"formula": "ScRu2RhC", "space_group": "P4/mmm", "property": "optical response and colour of a metal", "method": {"name": "r²SCAN", "program": "dft", "known_error": "In our tests on 21 metals, its reflectance near 633 nm missed the measured one by 4 percentage points in the median, but by 19 to 28 in copper, TiN and AuAl₂, and in an earlier test by 38 in VN."}, "notes": ["The spectrum is that of independent particles, without local fields or spin–orbit coupling. The free electrons' damping isn't calculated, but taken as 0.1 eV. The transitions between bands are smeared by 0.1 eV, and their lifetimes, which would smooth peaks and dips, are left out.", "A reflectance is a flat surface's at normal incidence, and the colour is that of its mirror reflection in daylight. They and ε are means over polarisations. The film is free-standing and has that mean ε, and the sunlight is AM1.5G. The sphere is far smaller than the wavelength, and a value for a range is a mean over photon energy.", "The lowest plasmon is taken as the first energy at which ε₁ rises through zero with an ε₂ under 2, or under 5 if that zero is sharp. The strongest peak of energy loss can lie far higher. Over 8 eV ε₁ often grazes zero, so the plasmon can be many eV wide, and another zero could have counted. Its energy hasn't been tested against measurement."], "structure": {"cell": {"a": 4.067, "c": 4.034}, "sites": [["Sc", "1a", 0, 0, 0], ["Ru", "2e", 0, 0.5, 0.5], ["Rh", "1c", 0.5, 0.5, 0], ["C", "1d", 0.5, 0.5, 0.5]], "relaxed_in": "r²SCAN", "starting_structure": "a calculated one from the Alexandria database"}, "values": {"unscreened_plasma_energy_of_free_electrons_eV": 4.27, "least_unscreened_plasma_energy_over_polarisations_eV": 3.62, "polarisation_of_plasmon_and_onset": "across c", "lowest_plasmon_eV": 11.82, "interband_onset_eV": null, "reflectance_percent": {"450 nm": 52, "550 nm": 52, "633 nm": 48, "650 nm": 48}, "permittivity_at_633_nm": {"ε1": 14, "ε2": 20}, "interband_ε2": {"0.5 eV": 23, "0.75 eV": 20, "1 eV": 17, "1.25 eV": 16, "1.5 eV": 18, "2 eV": 20, "3 eV": 27, "5 eV": 9.1}, "colour_CIELAB": {"L*": 77, "a*": -2, "b*": -1, "C*": 2}, "sunlight_absorbed_by_an_opaque_piece_percent": 48, "daylight_through_a_10_nm_film_percent": 19, "width_of_hyperbolic_range_eV": 0.0, "absorption_of_a_small_sphere_in_water_um2_per_um3": {"400 to 700 nm": 7.9, "700 to 1350 nm": 4.6}, "mean_interband_ε2_from_800_to_2500_nm": 19}, "ground_state": {"method": "r²SCAN", "program": "dft", "energy_above_hull_meV_per_atom": 35, "magnetic_order": "none"}, "notes_on_the_results": {"notes": ["The free electrons' plasma energy is 4.27 eV (4.6 across c and 3.6 along c). The plasmon is given for light polarised across c, where the crystal conducts best. That polarisation's ε₁ first rises through zero at 0.97 eV, but with an ε₂ of 15 that is too damped to count as a plasmon. The lowest zero that is sharp, or has little loss, is the plasmon at 11.82 eV.", "Up to 8 eV, the mean ε₂ of the transitions between bands has local peaks of 25 at 0.6 eV and 27 at 3.6 eV. For light polarised across c, the ε₂ of the transitions between bands is already over 1 at 0.3 eV, the lowest energy that is looked at, so no onset is given. A clear window, in which it stays under 1 just above the plasmon, is looked for only where the plasmon lies under 5 eV.", "At 633 nm, by axis, ε is 14 + 15i across c and 15 + 29i along c. Depending on the polarisation, it reflects 45% across c and 55% along c, a contrast of 10 points.", "Between 0.5 and 5 eV, a small sphere of it in water absorbs with its most prominent peak at 1.01 eV, where its cross-section for each volume is 5.5 μm² per μm³ and ε is 2.0 + 14i for the polarisation that absorbs most. By 5 eV that cross-section has risen further, to 55. The sphere's plasmon needs ε₁ near −3.5 and a small ε₂.", "From 0.48 eV to 0.96 eV, ε₁ is negative for one polarisation and positive for another, and that is the widest of several such stretches. But to count as hyperbolic it has to be larger in size than ε₂ in both, and no such range is 0.05 eV wide. Within that stretch it comes nearest at 0.84 eV, where ε is −7.8 + 17i across c and 13 + 30i along c."]}, "run_times": {"this_property": ["r²SCAN single point with independent-particle optics (5 atoms, 864 k-points, 75 bands, k·p interpolation between the k-points): 41 s on 4 vCPUs (AMD EPYC)."]}}